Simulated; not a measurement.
{"formula": "SrLa2ThN4", "space_group": "Fmm2", "property": "spin–orbit splittings at the band edges", "method": {"name": "r²SCAN with spin–orbit coupling", "program": "dft", "known_error": "In our tests on 11 semiconductors with no atom heavier than tellurium, r²SCAN's split-off energies were typically 5% under the measured ones (in Carrier and Wei, arXiv:cond-mat/0403409), while its gaps are usually too narrow, and its spin splittings have had only one test against measurement (Sakano et al., arXiv:1205.3005)."}, "notes": ["The bands, and so the gap, were made self-consistent with spin–orbit coupling, with no atom moved.", "Coordinates of k are in the reciprocal axes of the conventional cell.", "The remaining notes are on the crystal's structure and ground state.", "With spin–orbit coupling a gap in r²SCAN is usually too narrow, so it needn't be nearer the real one than the gap without."], "caution": "Some of these results are doubtful; see the notes after them.", "values": {"r²SCAN_gap_without_the_coupling_eV": 0.92, "r²SCAN_gap_with_the_coupling_eV": 0.69, "valence_top_at": "near k = (0, 0.92, 0)", "conduction_bottom_at": "zone-boundary point k = (0, 1, 0)", "valence_spin_splitting_meV": 18, "valence_spin_splitting_coefficient_α_eV_Å": 0.19, "conduction_spin_splitting_meV": 0, "conduction_spin_splitting_coefficient_α_eV_Å": "under 0.05"}, "structure": {"cell": {"a": 7.476, "b": 10.611, "c": 7.463}, "sites": [["Sr", "4a", 0, 0, 0], ["La", "8b", 0.25, 0.25, 0.2467], ["Th", "4a", 0, 0, 0.4914], ["N", "8c", 0, 0.2265, 0.5168], ["N", "8d", 0.2364, 0, 0.2706]], "relaxed_in": "r²SCAN", "starting_structure": "a calculated one, made by putting other elements into a structure from the Materials Project or the Crystallography Open Database and relaxing it with the learned potential PET-OMat"}, "ground_state": {"method": "r²SCAN", "program": "dft", "energy_above_hull_meV_per_atom": 22, "magnetic_order": "none"}, "notes_on_the_results": {"notes": ["r²SCAN's gap with the coupling, 0.69 eV, is well under HSE06's with spin–orbit coupling, 1.27, which can make the spin splittings many times too large.", "Without the coupling, the valence edge at Γ has three levels within 326 meV. With it, the second pair of levels there lies 190 meV lower than the first, and the third 563 meV lower. The closest fit to one threefold level has a split-off energy of 412 meV. That doesn't count as a value, since levels so far apart may be unrelated, and fit by chance.", "Without the coupling, the conduction edge isn't a threefold level that lies clear of the other bands, so it gets no split-off energy.", "Spins at the valence edge: the band's two branches lie 18 meV apart. The edge lies 0.049 Å⁻¹ from the zone-boundary point k = (0, 1, 0), where time reversal makes them meet, and 4.1 meV higher than the band there. Near that point they part by 2αk, with a linear coefficient α of 0.19 eV Å along [0 1 0], 0.08 along [1 0 0], and next to nothing at right angles to both. The spins keep mostly to one axis, along [0 1 0]. Their component along it makes up 100% of their squared length, with each direction of k weighted by its splitting squared. But the spin–orbit field that splits the branches keeps less to one axis than the spins do, since they follow it more fully along some axes than along others. The field's share, which is the largest α² over the sum of α² along α's three principal axes, is 85%, and counts as the overall share. Rashba's pattern makes up 46% of the spins' squared length, with the same weights.", "Spins at the conduction edge: the band's two branches lie within 1 meV of each other. Near the zone-boundary point k = (0, 1, 0) they have no splitting that is linear in k, or one with a coefficient under 0.05 eV Å. The fit gives about 0.034, which is too small to be resolved here.", "The remaining notes are on the crystal's structure and ground state.", "At its size, the gap in r²SCAN is typically 20 to 40% too narrow, by our tests, and can be under half the real one."]}, "run_times": {"this_property": ["r²SCAN+SOC single point with band energies (8 atoms, 5×5×5 k-mesh, with a search for the band edges over many further k-points): 16 s on 16 vCPUs (Intel Xeon)."]}}